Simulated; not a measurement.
{"formula": "NaVF3", "space_group": "Pnma", "property": "magnetic ground state among collinear orders", "method": {"name": "r²SCAN+U (U = 1 eV on V)", "program": "dft", "known_error": "On oxides and halides with a U in our tests, it told rightly whether a magnet has a net moment or is an antiferromagnet in 158 of 184, missed measured ordered moments by 0.3 μB on average, and gave an order to 10 of 11 that really have none. Its competing phases and elements may have used any of our builds. Put on one zero, their energies agreed within 0.13 meV per atom in nine of ten, but about one magnetic run in fifty ended in another state."}, "notes": ["The moments are spins alone, and a site's is that within a sphere whose radius is about 0.4 of its atom's shortest bond.", "In our tests on five chlorides and bromides, the gap in r²SCAN with a U was up to 1.5 eV too narrow. We have tested no fluoride, whose gap may be several eV too narrow."], "caution": "Some of these results are doubtful; see the notes after them.", "values": {"magnetic_order": "antiferromagnetic", "kind_of_order_is_decided_in_this_method": true, "net_moment_μB_per_formula_unit": 0.0, "site_moments_μB": {"V": [2.27, -2.27]}, "list_of_orders": [{"order": "the ground state's order (spins opposed in all of the V–V pairs at 3.92 Å, all at 3.94 Å and none at 5.69 Å)", "energy_meV_per_magnetic_atom": -3.9}, {"order": "spins opposed in half of the V–V pairs at 3.92 Å, all at 3.94 Å and none at 5.69 Å", "energy_meV_per_magnetic_atom": -3.6}, {"order": "spins opposed in none of the V–V pairs at 3.92 Å, all at 3.94 Å and none at 5.69 Å", "energy_meV_per_magnetic_atom": -3.5}, {"order": "spins opposed in all of the V–V pairs at 3.92 Å, half at 3.94 Å and all at 5.69 Å", "energy_meV_per_magnetic_atom": -1.9}, {"order": "parallel spins", "energy_meV_per_magnetic_atom": 0}]}, "structure": {"cell": {"a": 5.692, "b": 7.844, "c": 5.451}, "sites": [["Na", "4c", 0.0613, 0.25, 0.4822], ["V", "4a", 0, 0, 0], ["F", "4c", 0.4481, 0.25, 0.6193], ["F", "8d", 0.196, 0.5625, 0.6912]], "relaxed_in": "r²SCAN+U (U = 1 eV on V)", "starting_structure": "a calculated one from the Alexandria database"}, "ground_state": {"method": "r²SCAN+U", "program": "dft", "energy_above_hull_meV_per_atom": 0}, "notes_on_the_results": {"notes": ["By their coarse meshes of k-points, the list's energies can be several meV off.", "Spins are opposed in all of the V–V pairs at 3.92 Å and in all at 3.94 Å. The spins form alternating (110) layers, 2.3 Å apart. The pairs that F bridges at over 140° are V–F–V at 3.94 Å (143°), all opposed.", "This is the lowest state found from 18 collinear starts. The list's distances and energies, per V, are from rougher runs with fewer k-points, on the structure relaxed from parallel spins. With the full k-points, and relaxed only where that promised a gain, this state lies 3.9 meV per V below parallel spins. Relaxing this order promised next to no gain, so its structure is the one to which the parallel start relaxed. In rougher runs, whose k-points may differ, another magnetic order lies only 2.2 meV per V above the one that is given, and has a gap in r²SCAN+U that is about 0.3 eV narrower. The list leaves out further states, from −1.9 up."]}}